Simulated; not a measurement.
{"series": "O crossing amorphous equal alloys of Ta", "what_changes": "the other metal", "about": "These values are gathered from the members' own records, and the series may have further members that aren't given here. A pair of members is compared in the methods that have both. The methods disagree on it if two put it in opposite orders, each by more than any stated margin, and it's otherwise too close to tell if one is within that margin. Signs are counted likewise. A percentage is null where the mean size is within the margin. Agreement between methods doesn't show that they're right.", "quantities": [{"quantity": "the solution energy at a cell's lowest site, from the element's gas (or diamond, or α-boron), in eV", "methods_and_checks": [{"for": ["amorphous Co₅₀Ta₅₀"], "about": "Plane-wave PAW DFT in VASP 6.6.1, as means over periodic cells of 100 to 120 atoms that learned potentials quenched. The learned potential PET-MAD-S 1.6 mapped the guest's sites and hops. PBEsol chose among them, and relaxed the lowest site and the highest saddle. r²SCAN and RPBE are single points on those structures, scaled to their own volumes of the host, and may themselves prefer others. r²SCAN overstates this host's moments. No value includes vibrations, and the search can miss a lower site or chain. Between the cells of one glass, the activation energy of diffusion has a standard deviation of about 15%. The solution energy's is 0.06 eV for H in alloys and 0.2 eV in nitrides and carbides (of a typical 0.4 eV), 0.2 to 0.3 eV for N, O and F (about 10%), 0.3 to 0.4 eV for B, C and Cl (35 to 50%), and 0.2, 0.45 and 0.7 eV for He, S and Ar (about 20%). Br's is 0.7 eV, as large as its typical value. A smaller difference between two hosts may be chance. This sort of case hasn't been checked against measurements. For H in metallic glasses, the same calculation mostly gave barriers that were too high, by 30 to 80%, and too low a D."}, {"for": ["amorphous Ni₅₀Ta₅₀", "amorphous Cu₅₀Ta₅₀", "amorphous Ru₅₀Ta₅₀"], "about": "Plane-wave PAW DFT in VASP 6.6.1, as means over periodic cells of 100 to 120 atoms that learned potentials quenched. The learned potential PET-MAD-S 1.6 mapped the guest's sites and hops. r²SCAN chose among them, and relaxed the lowest site and the highest saddle. PBEsol and RPBE are single points on those structures, scaled to their own volumes of the host, and may themselves prefer others. No value includes vibrations, and the search can miss a lower site or chain. Between the cells of one glass, the activation energy of diffusion has a standard deviation of about 15%. The solution energy's is 0.06 eV for H in alloys and 0.2 eV in nitrides and carbides (of a typical 0.4 eV), 0.2 to 0.3 eV for N, O and F (about 10%), 0.3 to 0.4 eV for B, C and Cl (35 to 50%), and 0.2, 0.45 and 0.7 eV for He, S and Ar (about 20%). Br's is 0.7 eV, as large as its typical value. A smaller difference between two hosts may be chance. This sort of case hasn't been checked against measurements. For H in metallic glasses, the same calculation mostly gave barriers that were too high, by 30 to 80%, and too low a D."}], "members": [{"member": "amorphous Co₅₀Ta₅₀"}, {"member": "amorphous Ni₅₀Ta₅₀", "note": "Its record lists doubts.", "r²SCAN": -4.01, "PBEsol": -3.91, "RPBE": -3.27}, {"member": "amorphous Cu₅₀Ta₅₀", "note": "Its record lists doubts.", "r²SCAN": -4.18, "PBEsol": -4.07, "RPBE": -3.45}, {"member": "amorphous Ru₅₀Ta₅₀", "r²SCAN": -3.44, "PBEsol": -3.31, "RPBE": -2.74}]}, {"quantity": "the activation energy of permeation: the highest saddle on the lowest endless chain, from the element's gas (or diamond, or α-boron), in eV", "methods_and_checks": [{"for": ["amorphous Co₅₀Ta₅₀"], "about": "Plane-wave PAW DFT in VASP 6.6.1, as means over periodic cells of 100 to 120 atoms that learned potentials quenched. The learned potential PET-MAD-S 1.6 mapped the guest's sites and hops. PBEsol chose among them, and relaxed the lowest site and the highest saddle. r²SCAN and RPBE are single points on those structures, scaled to their own volumes of the host, and may themselves prefer others. r²SCAN overstates this host's moments. No value includes vibrations, and the search can miss a lower site or chain. Between the cells of one glass, the activation energy of diffusion has a standard deviation of about 15%. The solution energy's is 0.06 eV for H in alloys and 0.2 eV in nitrides and carbides (of a typical 0.4 eV), 0.2 to 0.3 eV for N, O and F (about 10%), 0.3 to 0.4 eV for B, C and Cl (35 to 50%), and 0.2, 0.45 and 0.7 eV for He, S and Ar (about 20%). Br's is 0.7 eV, as large as its typical value. A smaller difference between two hosts may be chance. This sort of case hasn't been checked against measurements. For H in metallic glasses, the same calculation mostly gave barriers that were too high, by 30 to 80%, and too low a D."}, {"for": ["amorphous Ni₅₀Ta₅₀", "amorphous Cu₅₀Ta₅₀", "amorphous Ru₅₀Ta₅₀"], "about": "Plane-wave PAW DFT in VASP 6.6.1, as means over periodic cells of 100 to 120 atoms that learned potentials quenched. The learned potential PET-MAD-S 1.6 mapped the guest's sites and hops. r²SCAN chose among them, and relaxed the lowest site and the highest saddle. PBEsol and RPBE are single points on those structures, scaled to their own volumes of the host, and may themselves prefer others. No value includes vibrations, and the search can miss a lower site or chain. Between the cells of one glass, the activation energy of diffusion has a standard deviation of about 15%. The solution energy's is 0.06 eV for H in alloys and 0.2 eV in nitrides and carbides (of a typical 0.4 eV), 0.2 to 0.3 eV for N, O and F (about 10%), 0.3 to 0.4 eV for B, C and Cl (35 to 50%), and 0.2, 0.45 and 0.7 eV for He, S and Ar (about 20%). Br's is 0.7 eV, as large as its typical value. A smaller difference between two hosts may be chance. This sort of case hasn't been checked against measurements. For H in metallic glasses, the same calculation mostly gave barriers that were too high, by 30 to 80%, and too low a D."}], "members": [{"member": "amorphous Co₅₀Ta₅₀"}, {"member": "amorphous Ni₅₀Ta₅₀", "note": "Its record lists doubts.", "r²SCAN": -1.9, "PBEsol": -1.88, "RPBE": -1.38}, {"member": "amorphous Cu₅₀Ta₅₀", "note": "Its record lists doubts.", "r²SCAN": -2.27, "PBEsol": -2.22, "RPBE": -1.72}, {"member": "amorphous Ru₅₀Ta₅₀", "r²SCAN": -1.71, "PBEsol": -1.69, "RPBE": -1.2}]}, {"quantity": "the activation energy of diffusion: the highest saddle on the lowest endless chain, over the lowest site, in eV", "methods_and_checks": [{"for": ["amorphous Co₅₀Ta₅₀"], "about": "Plane-wave PAW DFT in VASP 6.6.1, as means over periodic cells of 100 to 120 atoms that learned potentials quenched. The learned potential PET-MAD-S 1.6 mapped the guest's sites and hops. PBEsol chose among them, and relaxed the lowest site and the highest saddle. r²SCAN and RPBE are single points on those structures, scaled to their own volumes of the host, and may themselves prefer others. r²SCAN overstates this host's moments. No value includes vibrations, and the search can miss a lower site or chain. Between the cells of one glass, the activation energy of diffusion has a standard deviation of about 15%. The solution energy's is 0.06 eV for H in alloys and 0.2 eV in nitrides and carbides (of a typical 0.4 eV), 0.2 to 0.3 eV for N, O and F (about 10%), 0.3 to 0.4 eV for B, C and Cl (35 to 50%), and 0.2, 0.45 and 0.7 eV for He, S and Ar (about 20%). Br's is 0.7 eV, as large as its typical value. A smaller difference between two hosts may be chance. This sort of case hasn't been checked against measurements. For H in metallic glasses, the same calculation mostly gave barriers that were too high, by 30 to 80%, and too low a D."}, {"for": ["amorphous Ni₅₀Ta₅₀", "amorphous Cu₅₀Ta₅₀", "amorphous Ru₅₀Ta₅₀"], "about": "Plane-wave PAW DFT in VASP 6.6.1, as means over periodic cells of 100 to 120 atoms that learned potentials quenched. The learned potential PET-MAD-S 1.6 mapped the guest's sites and hops. r²SCAN chose among them, and relaxed the lowest site and the highest saddle. PBEsol and RPBE are single points on those structures, scaled to their own volumes of the host, and may themselves prefer others. No value includes vibrations, and the search can miss a lower site or chain. Between the cells of one glass, the activation energy of diffusion has a standard deviation of about 15%. The solution energy's is 0.06 eV for H in alloys and 0.2 eV in nitrides and carbides (of a typical 0.4 eV), 0.2 to 0.3 eV for N, O and F (about 10%), 0.3 to 0.4 eV for B, C and Cl (35 to 50%), and 0.2, 0.45 and 0.7 eV for He, S and Ar (about 20%). Br's is 0.7 eV, as large as its typical value. A smaller difference between two hosts may be chance. This sort of case hasn't been checked against measurements. For H in metallic glasses, the same calculation mostly gave barriers that were too high, by 30 to 80%, and too low a D."}], "members": [{"member": "amorphous Co₅₀Ta₅₀"}, {"member": "amorphous Ni₅₀Ta₅₀", "note": "Its record lists doubts.", "r²SCAN": 2.11, "PBEsol": 2.03, "RPBE": 1.89}, {"member": "amorphous Cu₅₀Ta₅₀", "note": "Its record lists doubts.", "r²SCAN": 1.91, "PBEsol": 1.85, "RPBE": 1.73}, {"member": "amorphous Ru₅₀Ta₅₀", "r²SCAN": 1.73, "PBEsol": 1.62, "RPBE": 1.55}]}]}